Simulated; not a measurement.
{"title": "The residual resistivity of Ni2Al3 (D513) with vacancies on sites of Al, 3.0 for each 100 of all its sites, which is 5% of its Al sites", "composition, at.%": {"Al": 58.8, "Ni": 41.2}, "the perfect crystal": "Ni2Al3 (D513), P-3m1 (164)", "series": ["The residual resistivity of Ni2Al3 (D513) with vacancies on sites of Al", "The residual resistivity of Ni2Al3 (D513) with defects, about 3 for each 100 of all the crystal's sites", "The residual resistivity of aluminides with vacancies on sites of Al, about 3 for each 100 of all the crystal's sites"], "method": "The Kubo–Greenwood formula, summed by our own script on the levels and velocities of plane-wave PAW DFT in VASP 6.6.1, in r²SCAN, PBEsol and LDA, all on structures that PBEsol relaxed at 400 eV on 2×2×2 k-points. Each method has one self-consistent run on each cell, on 8 other inequivalent k-points, at 400 eV, with a Gaussian smearing of 0.1 eV and the PBE PAW datasets Al and Ni. These cells have no spin, since PBEsol, begun with parallel moments, had kept none over 0.15 μB by the end of its relaxation, though its iterations can lose weak ones. A periodic cell conducts perfectly by itself, so each one's conductivity, as a mean over directions, was summed with an added scattering rate η of 0.1 to 0.5 eV (a Lorentzian's half width), and fitted to 1/(ρ + aη) + cη. The result is the cells' mean ρ, and the extrapolation is our own. The atoms are at rest, so it leaves out phonons, as well as grain boundaries, surfaces, spin–orbit coupling and localisation beyond the cell.", "structures found by": "Three supercells of different shapes each had 120 Al and 80 Ni sites. In each, 6 random Al atoms were taken out. Each cell was shaken and relaxed on the learned potential PET-MAD, and PBEsol then relaxed its atoms and its cell. The disorder is frozen in, and wasn't annealed. We didn't calculate whether the crystal would hold so much, or would hold it in this form, so a real film may instead have other defects, clusters or a second phase.", "our tests": "We compared about 680 of our results with about 3 defects for each 100 sites, in PBEsol, with the dilute limit by another method and program, which they needn't match exactly. In hosts with ample carriers, about 530 defects with no spin gave a median of 0.99 times that limit, with four fifths between 0.78 and 1.22 times, and all between 0.3 and 2.5. Another 70 weak scatterers, whose limit is under 5 µΩ·cm, gave 0.8 to 2.3 times, and 34 that were run with spin 0.2 to 1.9. In semimetals and other hosts with few carriers, 46 gave 0.1 to 3.3 times. That leaves out the cases that we call unresolved and ten whose guests lay in another place, and no larger amount was compared. The functionals share these errors, so their spread is no bound on them.", "lab check": "This method narrowly passed its lab check on crystals. r²SCAN (or PBEsol, for three with moments) was off by a factor of 1.32 on average, where our limit for passing is 1.35, against the measured residual resistivities of 21 crystals with 2 to 26% of vacancies or solutes. It gave 0.6 to 1.3 times the measured value, but 3.5 times for one nitride whose perfect crystal is unstable. It put in the right order all ten pairs that differ only in amount, and whose measured values differ by over 20%. None had interstitials or exchanged atoms, and none was of NiAl, TiN, Ru, Mo, Rh or Ir.", "doubts": ["Some of these results are doubtful; see the notes after them."], "results": {"r²SCAN": {"the residual resistivity, in µΩ·cm": 40.7, "the same from each cell alone, µΩ·cm": [37.8, 30.6, 53.6], "the same from η of 0.2 to 0.6 eV, µΩ·cm": 43.2, "the same for the perfect crystal, which should give zero, µΩ·cm": 0.9, "states at the Fermi level, per eV and atom": 0.29, "the perfect crystal's states there": 0.25}, "PBEsol": {"the residual resistivity, in µΩ·cm": 38.0, "the same from each cell alone, µΩ·cm": [35.6, 28.7, 49.9], "the same from η of 0.2 to 0.6 eV, µΩ·cm": 40.5, "the same for the perfect crystal, which should give zero, µΩ·cm": 1.0, "states at the Fermi level, per eV and atom": 0.31, "the perfect crystal's states there": 0.28}, "LDA": {"the residual resistivity, in µΩ·cm": 37.4, "the same from each cell alone, µΩ·cm": [34.8, 28.4, 49.1], "the same from η of 0.2 to 0.6 eV, µΩ·cm": 39.9, "the same for the perfect crystal, which should give zero, µΩ·cm": 1.0, "states at the Fermi level, per eV and atom": 0.31, "the perfect crystal's states there": 0.28}}, "the methods' range, as % of their mean": 9, "the resistivity over the number of defects for each 100 of all the sites, µΩ·cm": {"r²SCAN": 14, "PBEsol": 13, "LDA": 12}, "each element's rough share of the states at the Fermi level within the atoms' spheres, in r²SCAN, %": {"Al": 16, "Ni": 84}, "the relaxed cells, in PBEsol": {"density, g/cm³": 4.82, "the perfect crystal's density, g/cm³": 4.89, "swelling over the perfect crystal with as many sites, % by volume (unsure by 0.5 points or more)": -0.6, "the largest principal strain of any cell against the perfect crystal, at equal volumes, % (unsure by up to 2 points)": 0.4, "rms move of the atoms from their sites, Å": 0.06, "shortest and typical distance from an atom of the first element to the nearest of the second, Å": {"Ni–Ni": [2.47, 2.67], "Ni–Al": [2.33, 2.4], "Al–Al": [2.67, 2.71]}}, "the first cell": {"vectors, Å": [[-5.973, 10.334, 4.863], [11.935, 6.887, -0.007], [-1.983, 3.447, -14.584]], "atoms, Å": [["Al", -0.01, 0.02, -0.01], ["Al", -1.98, 5.77, -11.43], ["Al", 0.0, 4.59, -12.88], ["Al", 9.95, 10.34, -9.74], ["Al", -1.96, 5.73, -6.58], ["Al", 0.01, 4.59, -8.01], ["Al", -1.91, 3.45, -4.71], ["Al", -1.84, 5.65, -1.8], ["Al", 9.93, 10.35, 0.0], ["Al", -3.94, 9.22, -11.43], ["Al", -2.0, 8.06, -12.85], ["Al", -3.95, 6.92, -9.75], ["Al", -3.98, 9.19, -6.58], ["Al", -1.98, 8.08, -8.02], ["Al", 7.94, 13.77, -4.97], ["Al", -3.99, 9.18, -1.72], ["Al", -2.02, 8.01, -3.15], ["Al", -4.09, 9.1, 3.13], ["Al", -2.08, 8.03, 1.69], ["Al", -5.95, 10.33, -9.69], ["Al", -5.95, 12.63, -6.58], ["Al", -3.94, 11.47, -8.03], ["Al", -5.97, 10.33, -4.88], ["Al", 0.0, 2.28, -6.58], ["Al", -3.99, 11.47, -3.16], ["Al", 0.0, 2.48, -1.82], ["Al", -4.02, 11.39, 1.72], ["Al", 1.91, 3.42, -4.7], ["Al", 1.83, 5.65, -1.8], ["Al", 3.97, 4.61, -3.15], ["Al", 1.99, 3.44, 0.0], ["Al", -0.02, 9.21, -11.43], ["Al", 1.98, 8.06, -12.88], ["Al", -0.01, 6.92, -9.72], ["Al", 0.01, 9.17, -6.57], ["Al", 2.0, 8.04, -8.01], ["Al", 0.01, 6.84, -4.74], ["Al", -0.04, 9.16, -1.71], ["Al", 2.01, 8.02, -3.15], ["Al", -0.04, 6.9, 0.0], ["Al", -0.03, 9.11, 3.14], ["Al", 1.99, 8.04, 1.7], ["Al", -1.98, 12.62, -6.57], ["Al", -0.02, 11.48, -8.01], ["Al", -1.98, 10.33, -4.85], ["Al", -2.03, 12.61, -1.7], ["Al", 0.0, 11.48, -3.14], ["Al", -2.05, 10.29, -0.01], ["Al", -2.02, 12.62, 3.13], ["Al", -0.01, 11.46, 1.71], ["Al", -3.98, 13.75, -9.76], ["Al", 1.99, 5.75, -11.45], ["Al", -1.99, 14.9, -8.03], ["Al", -3.98, 13.78, -4.86], ["Al", 1.98, 5.72, -6.58], ["Al", -1.99, 14.92, -3.15], ["Al", 5.96, 3.45, -0.01], ["Al", 3.98, 9.21, -11.44], ["Al", 5.97, 8.04, -12.88], ["Al", 3.98, 6.88, -9.74], ["Al", 3.97, 9.36, -6.64], ["Al", 5.96, 8.05, -8.0], ["Al", 4.0, 6.9, -4.93], ["Al", 3.98, 9.19, -1.71], ["Al", 5.98, 8.04, -3.15], ["Al", 3.96, 6.9, -0.05], ["Al", 1.99, 12.62, -11.43], ["Al", 3.98, 11.49, -12.88], ["Al", 2.01, 10.36, -9.62], ["Al", 2.12, 12.53, -6.64], ["Al", 1.99, 10.32, -4.83], ["Al", 1.99, 12.64, -1.71], ["Al", 4.01, 11.5, -3.11], ["Al", 1.98, 10.34, 0.0], ["Al", 1.99, 12.63, 3.14], ["Al", 4.03, 11.5, 1.71], ["Al", -0.02, 13.76, -9.77], ["Al", 0.0, 16.08, -6.58], ["Al", 1.98, 14.9, -8.01], ["Al", 0.01, 13.77, -4.89], ["Al", 5.98, 5.73, -6.58], ["Al", 2.01, 14.93, -3.15], ["Al", 0.0, 13.76, 0.02], ["Al", 5.97, 5.74, -1.72], ["Al", 2.03, 14.96, 1.71], ["Al", 7.99, 6.89, -4.88], ["Al", 7.97, 9.22, -1.72], ["Al", 9.97, 8.0, -3.13], ["Al", 7.97, 6.89, -0.05], ["Al", 5.95, 12.64, -11.44], ["Al", 7.96, 11.49, -12.88], ["Al", 5.93, 10.37, -9.61], ["Al", 5.81, 12.54, -6.65], ["Al", 7.95, 11.51, -8.0], ["Al", 5.99, 10.33, -4.86], ["Al", 6.01, 12.7, -1.69], ["Al", 7.97, 11.52, -3.15], ["Al", 5.99, 10.38, -0.02], ["Al", 5.97, 12.76, 3.11], ["Al", 7.96, 11.53, 1.71], ["Al", 3.98, 13.74, -9.64], ["Al", 3.98, 16.06, -6.58], ["Al", 6.0, 14.92, -8.02], ["Al", 3.98, 13.78, -4.86], ["Al", 4.05, 16.09, -1.69], ["Al", 5.99, 14.94, -3.17], ["Al", 4.04, 13.82, 0.1], ["Al", 4.1, 15.99, 3.1], ["Al", 1.99, 17.21, -9.71], ["Al", 7.94, 9.2, -11.44], ["Al", 3.97, 18.38, -7.98], ["Al", 1.99, 17.23, -4.86], ["Al", 7.99, 9.19, -6.57], ["Al", 3.98, 18.37, -3.15], ["Ni", -0.01, 2.31, 0.69], ["Ni", 0.0, 4.61, -10.44], ["Ni", -1.98, 5.74, -9.01], ["Ni", 0.01, 4.58, -5.56], ["Ni", -2.04, 5.77, -4.2], ["Ni", 0.0, 4.59, -0.61], ["Ni", -2.05, 5.77, 0.69], ["Ni", -1.98, 8.1, -10.43], ["Ni", -3.93, 9.22, -9.01], ["Ni", -1.97, 8.04, -5.58], ["Ni", -3.98, 9.18, -4.17], ["Ni", -2.08, 7.97, -0.73], ["Ni", -4.07, 9.14, 0.7], ["Ni", -3.96, 11.46, -10.44], ["Ni", -5.98, 12.64, -9.01], ["Ni", -3.97, 11.48, -5.58], ["Ni", -5.97, 12.63, -4.16], ["Ni", -4.04, 11.44, -0.72], ["Ni", 0.0, 2.04, -4.21], ["Ni", -4.0, 11.47, 4.15], ["Ni", 2.05, 5.76, -4.19], ["Ni", 3.97, 4.59, -0.72], ["Ni", 1.98, 5.75, 0.68], ["Ni", 1.99, 8.05, -10.45], ["Ni", -0.03, 9.22, -9.02], ["Ni", 1.99, 8.04, -5.58], ["Ni", 0.0, 9.17, -4.15], ["Ni", 1.96, 8.04, -0.72], ["Ni", -0.03, 9.18, 0.7], ["Ni", -0.04, 11.45, -10.44], ["Ni", -1.99, 12.58, -9.03], ["Ni", 0.01, 11.48, -5.57], ["Ni", -1.99, 12.63, -4.15], ["Ni", -0.02, 11.46, -0.71], ["Ni", -2.01, 12.61, 0.71], ["Ni", -2.0, 14.93, -10.45], ["Ni", 2.0, 5.73, -13.88], ["Ni", -1.99, 14.92, -5.58], ["Ni", 1.99, 5.75, -9.02], ["Ni", 3.97, 4.56, -5.57], ["Ni", 5.96, 5.76, 0.7], ["Ni", 5.97, 8.05, -10.44], ["Ni", 3.97, 9.13, -9.05], ["Ni", 5.99, 8.04, -5.58], ["Ni", 3.99, 9.18, -4.16], ["Ni", 5.97, 8.06, -0.72], ["Ni", 3.99, 9.2, 0.71], ["Ni", 3.97, 11.49, -10.42], ["Ni", 1.94, 12.66, -9.04], ["Ni", 3.98, 11.48, -5.45], ["Ni", 1.99, 12.63, -4.16], ["Ni", 3.98, 11.51, -0.7], ["Ni", 2.01, 12.64, 0.71], ["Ni", 2.01, 14.93, -10.44], ["Ni", -0.01, 16.06, -9.02], ["Ni", 2.0, 14.92, -5.57], ["Ni", 0.0, 16.07, -4.15], ["Ni", 2.01, 14.92, -0.71], ["Ni", 5.99, 5.74, -4.16], ["Ni", 1.99, 14.92, 4.14], ["Ni", 7.97, 9.19, -4.15], ["Ni", 9.95, 8.05, -0.71], ["Ni", 7.95, 9.19, 0.71], ["Ni", 7.96, 11.49, -10.44], ["Ni", 6.03, 12.68, -9.05], ["Ni", 7.97, 11.46, -5.58], ["Ni", 5.98, 12.64, -4.16], ["Ni", 7.99, 11.57, -0.72], ["Ni", 6.05, 12.66, 0.7], ["Ni", 5.95, 14.94, -10.44], ["Ni", 3.98, 16.07, -9.02], ["Ni", 5.96, 14.92, -5.6], ["Ni", 3.99, 16.07, -4.15], ["Ni", 6.03, 14.96, -0.69], ["Ni", 4.04, 16.13, 0.69], ["Ni", 3.99, 18.37, -10.33], ["Ni", 7.96, 9.19, -13.89], ["Ni", 3.98, 18.37, -5.57], ["Ni", 7.96, 9.2, -9.02], ["Ni", 9.99, 8.03, -5.58]]}, "notes_on_the_results": {"doubts": ["In r²SCAN, PBEsol and LDA the cells differ so much that the value is over 15% unsure."]}, "run_times": ["relaxations with the learned potential PET-MAD, and not DFT, 4 runs (194 to 200 atoms): 23 to 103 s each on 4 vCPUs (AMD EPYC, Intel Xeon).", "PBEsol test for moments, in VASP, 4 runs (194 to 200 atoms): 869 to 1,989 s each on 32 vCPUs (AMD EPYC, Intel Xeon).", "PBEsol relaxation, in VASP, 4 runs (194 to 200 atoms): 1,099 to 3,158 s each on 32 vCPUs (AMD EPYC).", "r²SCAN single point with optical matrix elements, in VASP, 6 runs (194 to 200 atoms): 2,344 to 3,762 s each on 32 vCPUs (AMD EPYC, Intel Xeon).", "PBEsol single point with optical matrix elements, in VASP, 6 runs (194 to 200 atoms): 1,445 to 2,106 s each on 32 vCPUs (AMD EPYC, Intel Xeon).", "LDA single point with optical matrix elements, in VASP, 6 runs (194 to 200 atoms): 1,010 to 1,704 s each on 32 vCPUs (AMD EPYC, Intel Xeon)."]}